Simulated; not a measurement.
{"formula": "Fe3Al2Si4", "space_group": "Cmcm", "property": "relaxed structure and ground state", "method": {"name": "revPBE+D3", "program": "dft", "in_general": "The crystal is relaxed with density functional theory in a plane-wave PAW code, using revPBE+D3, with spin. That is revPBE, a GGA functional, with the D3(BJ) correction for dispersion forces. DFT starts from a learned potential's guess (PET-MAD or PET-OMat) where that lies near the starting structure, and from the starting structure too where the guess goes far. A few collinear magnetic orders are tried wherever a moment survives, and the relaxation keeps the starting symmetry unless such an order lowers it. All this is at 0 K, for perfectly ordered crystals, without zero-point energy, spin–orbit coupling or a Hubbard U."}, "values": {"volume_Å3_per_atom": 11.9, "density_g_per_cm3": 5.18, "formation_energy_eV_per_atom": -0.58, "band_gap_eV": 0.0, "magnetic_order": "none"}, "structure": {"cell": {"a": 3.609, "b": 12.002, "c": 9.891}, "sites": [["Fe", "4c", 0, 0.1469, 0.25], ["Fe", "8f", 0, 0.3508, 0.1258], ["Al", "8f", 0, 0.4427, 0.6092], ["Si", "4c", 0, 0.7581, 0.25], ["Si", "4c", 0, 0.9542, 0.25], ["Si", "8f", 0, 0.1796, 0.0129]], "relaxed_in": "revPBE+D3", "starting_structure": "a measured one from the Crystallography Open Database", "before_relaxation": {"space_group": "Cmcm", "cell": {"a": 3.669, "b": 12.385, "c": 10.147}, "sites": [["Fe", "4c", 0, 0.1472, 0.25], ["Fe", "8f", 0, 0.351, 0.1254], ["Al", "8f", 0, 0.4425, 0.6086], ["Si", "4c", 0, 0.7604, 0.25], ["Si", "4c", 0, 0.9552, 0.25], ["Si", "8f", 0, 0.1809, 0.015]]}}, "measured": ["Measured at 293 K: a = 3.669 Å, b = 12.385 Å and c = 10.147 Å (Yanson et al., Acta Crystallographica C, 1996; COD 2005762). The relaxed volume is 7.1% smaller. In the measured cell, the relaxed fractional coordinates put every atom within 0.03 Å of its measured place."], "notes_on_the_results": {"notes": ["Relaxed Fe₃Al₂Si₄: space group Cmcm, 18 atoms in the primitive cell, 11.90 Å³ per atom, 5.18 g/cm³", "Neighbours: Fe1 has 5 Si (2 at 2.24, 1 at 2.31 and 2 at 2.38 Å), 4 Al at 2.52 Å and 2 Fe at 2.74 Å. Fe2 has 7 Si at 2.30 to 2.51 Å, 2 Fe at 2.46 and 2.74 Å and 2 Al at 2.48 and 2.57 Å. Al has 4 Fe (1 at 2.48, 2 at 2.52 and 1 at 2.57 Å), 5 Si (2 at 2.51, 2 at 2.59 and 1 at 2.78 Å) and 2 Al at 2.56 and 2.79 Å. Si1 has 6 Fe (2 at 2.24 and 4 at 2.45 Å), 3 Si (1 at 2.35 and 2 at 2.71 Å) and 2 Al at 2.78 Å. Si2 has 5 Fe (1 at 2.31 and 4 at 2.51 Å), 1 Si at 2.35 Å and 4 Al at 2.59 Å. Si3 has 4 Fe (2 at 2.30, 1 at 2.34 and 1 at 2.38 Å), 3 Si (2 at 2.48 and 1 at 2.71 Å) and 2 Al at 2.51 Å.", "Formation energy: −0.580 eV per atom, from ferromagnetic bcc Fe (space group Im-3m), fcc Al (space group Fm-3m) and Si (space group Fd-3m).", "Magnetism: no moments. No lower state came from starting with parallel or opposed spins.", "Band gap (revPBE+D3): none, so it is a metal. Its electrons could fill whole bands, but these overlap the next by at least 1.55 eV. The density of states at the Fermi level, averaged over about 0.1 eV, is 0.19 per eV per atom."]}, "run_times": {"this_calculation": ["revPBE+D3 single point, 13 runs (18 atoms): from 10 s (180 k-points, light settings) to 49 s (180 k-points, spin-polarised, light settings) on 4 vCPUs (AMD EPYC), summing to 5.8 min.", "revPBE+D3 single point, 7 runs (spin-polarised, light settings): from 5 s (18 atoms, 180 k-points) to 23 s (36 atoms, 96 k-points) on 16 vCPUs, summing to 91 s.", "revPBE+D3 relaxation (18 atoms, 180 k-points, 7 steps): 12 s on 16 vCPUs (AMD EPYC).", "revPBE+D3 single point with band energies (18 atoms, 216 k-points, bands at 187 k-points): 11 s on 16 vCPUs (AMD EPYC).", "s-dftd3, D3 dispersion energies at several volumes (18 atoms): 1 s on 4 vCPUs (AMD EPYC).", "Together these used 54 vCPU-minutes."]}}